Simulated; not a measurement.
{"material": "Pd5As", "space_group": "C2/m (12)", "method": "Plane-wave PAW DFT in our DFT code, on a perfect, fully ordered crystal, which may really be disordered, or stable only at another pressure or temperature. The main method, r²SCAN, relaxed it at 0 K within its space group, and searched its primitive cell for a lower electronic or magnetic state. Its Fermi surface is in r²SCAN, PBEsol, LAK (the meta-GGA of Lebeda, Aschebrock and Kümmel), HSE06 and r²SCAN with spin–orbit coupling, all from that structure and any moments, with no further search. Spin–orbit coupling is left out unless it's named. The interpolated bands were cut into sheets at a row of energies, for a thermal mean at 295 K, and Chambers's formula was summed over the electrons' semiclassical orbits on them, without magnetic breakdown. Except in any section on phonons, the scattering isn't calculated. Every state is assumed to have either the same mean free path λ or the same relaxation time, whose size then cancels from the weak-field Hall coefficient. In PBEsol and r²SCAN with spin–orbit coupling the sheets are the program's coarser ones, since the run with the usual ones failed. The Hall tensors for assumed scattering in PBEsol and r²SCAN with spin–orbit coupling, at 295 K, and any bands' parts of them, come instead from further runs, in which our own code summed the weak-field limit of Chambers's formula over the sheets' triangles, with no orbits. Those sheets were cut at the usual accuracy, though in r²SCAN with spin–orbit coupling without the program's optional refinement.", "definitions": "The Hall tensor R is that of E = (R B) × J, and is negative for electrons. Its mean is a third of its trace. The Hall density is 1/|eR|, from that mean, and counts the carriers only for a single round pocket. ρλ is the resistivity times an equal path, and its mean is that of the mean conductivity. The Hall mobility is the size of the mean R over the mean resistivity, so in an anisotropic metal it mixes directions. It's left out where the anisotropy is extreme, or puts it above the mobility for every choice of axes. The ballistic conductance is per area of the named plane. x lies along a, y in the plane of a and b, and z at right angles to both.", "tests": "Our tests, as shares of a Hall tensor's largest component (or of 0.5e-10 m³/C, if that is more), for assumed scattering: in the main method, finer meshes and sheets moved about 4,000 metals' tensors at 0 K by a median 0.3%, about one in 100 by over 10%, and the worst by 56%. Our own sum over the triangles stands in for the orbits where the usual sheets failed, where ρλ differs over tenfold between directions, or where the tensors at 0 and 295 K lie very far apart. In PBEsol, VASP with BoltzTraP2 repeated 131 cells of up to 8 atoms within a median 2.5% for equal paths and 5% for equal times, though a tenth were over about 20% off, and the worst 73%. The finer settings moved the mean transverse magnetoresistance at 100 T nm by a median 0.3% of itself and up to 20%, where it's over 0.001%. HSE06's k-mesh is twice as coarse as the others', and neither it nor the phonons' meshes were tested.", "lab_check": "Our Hall coefficients missed their lab check, which was fixed beforehand for equal paths. In 15 nonmagnetic compounds at room temperature, two of them silicides and none an aluminide, the main method's differed from the measured ones by a median 59%, with one sign wrong, and 5 of 14 elements' signs were wrong too. For equal times the compounds' differed by 57%, with no sign wrong. With the phonons' own scattering they differed by 39%, with no sign wrong, in the 14 that gave a value. Most of the measurements are of films or were read off figures, and three doubtful ones were left out. Other studies of three of our worst misses, which we looked for only afterwards, differ from those used by up to tenfold and lie nearer to ours, so these figures may overstate our errors up to twofold.", "series": ["The As–Pd system: Hall coefficients"], "doubts": ["Some of these results are doubtful; see the notes after them."], "with_the_phonons'_scattering": "Its phonons weren't calculated, so its stability is unchecked too.", "Hall_coefficient_at_295_K_for_assumed_scattering_1e-10_m3_C": {"r²SCAN": {"equal_mean_free_paths": {"xx": -1.72, "xz": 1.59, "yy": 1.46, "zx": 1.41, "zz": -1.56, "mean": -0.607}, "equal_relaxation_times": {"xx": -2.34, "xz": 1.9, "yy": 1.96, "zx": 1.82, "zz": -2.0, "mean": -0.794}}, "PBEsol": {"equal_mean_free_paths": {"xx": -1.84, "xz": 1.35, "yy": 0.879, "zx": 1.27, "zz": -1.66, "mean": -0.873}, "equal_relaxation_times": {"xx": -2.23, "xz": 1.58, "yy": 1.69, "zx": 1.69, "zz": -1.51, "mean": -0.683}}, "LAK": {"equal_mean_free_paths": {"xx": -1.74, "xz": 1.82, "yy": 1.58, "zx": 1.53, "zz": -1.78, "mean": -0.647}, "equal_relaxation_times": {"xx": -2.43, "xz": 1.91, "yy": 1.71, "zx": 1.69, "zz": -2.46, "mean": -1.06}}, "HSE06": {"equal_mean_free_paths": {"xx": -1.7, "xz": 1.8, "yy": 1.46, "zx": 1.51, "zz": -1.77, "mean": -0.669}, "equal_relaxation_times": {"xx": -2.31, "xz": 1.91, "yy": 1.67, "zx": 1.69, "zz": -2.5, "mean": -1.05}}, "r²SCAN with spin–orbit coupling": {"equal_mean_free_paths": {"xx": -1.76, "xz": 1.67, "yy": 1.48, "zx": 1.47, "zz": -1.61, "mean": -0.631}, "equal_relaxation_times": {"xx": -2.23, "xz": 1.8, "yy": 2.15, "zx": 1.76, "zz": -1.58, "mean": -0.552}}}, "its_mean_for_equal_paths": {"sign": "All 5 methods with a value have it negative, though they share that assumption.", "range_across_methods_1e-10_m3_C": 0.266, "as_percent_of_their_mean_size": 39.0}, "from_that_mean": {"r²SCAN": {"sign": "as of electrons", "Hall_density_1e22_per_cm3": 10.3, "Hall_density_per_atom": 1.55, "Hall_mobility_for_each_nm_of_path_cm2_V_s": 0.387}, "PBEsol": {"sign": "as of electrons", "Hall_density_1e22_per_cm3": 7.15, "Hall_density_per_atom": 1.08, "Hall_mobility_for_each_nm_of_path_cm2_V_s": 0.554}, "LAK": {"sign": "as of electrons", "Hall_density_1e22_per_cm3": 9.65, "Hall_density_per_atom": 1.46, "Hall_mobility_for_each_nm_of_path_cm2_V_s": 0.413}, "HSE06": {"sign": "as of electrons", "Hall_density_1e22_per_cm3": 9.34, "Hall_density_per_atom": 1.41, "Hall_mobility_for_each_nm_of_path_cm2_V_s": 0.425}, "r²SCAN with spin–orbit coupling": {"sign": "as of electrons", "Hall_density_1e22_per_cm3": 9.9, "Hall_density_per_atom": 1.5, "Hall_mobility_for_each_nm_of_path_cm2_V_s": 0.394}}, "by_band_in_r²SCAN_for_equal_paths": {"about": "The bands near the Fermi level, upwards in energy, but for those with next to no part. Two that a screw axis sticks together on a face of the zone count as one.", "bands": [{"percent_of_the_conductivity": 7.9, "part_of_the_mean_Hall_coefficient_1e-10_m3_C": 0.842}, {"percent_of_the_conductivity": 41.2, "part_of_the_mean_Hall_coefficient_1e-10_m3_C": 1.26}, {"percent_of_the_conductivity": 32.1, "part_of_the_mean_Hall_coefficient_1e-10_m3_C": -0.876}, {"percent_of_the_conductivity": 18.9, "part_of_the_mean_Hall_coefficient_1e-10_m3_C": -1.81}, {"percent_of_the_conductivity": 0.0, "part_of_the_mean_Hall_coefficient_1e-10_m3_C": -0.018}]}, "magnetoresistance": {"about": "The rise of the resistivity in a field, in % and to no finer than 0.001, for equal paths. It depends only on the field times the path. A mean is over fields and currents along x, y and z. These values have no lab check.", "transverse_mean": {"r²SCAN": {"100 T nm": 2.0, "1000 T nm": 48.0}, "PBEsol": {"100 T nm": 2.1, "1000 T nm": 49.0}, "LAK": {"100 T nm": 2.0, "1000 T nm": 49.0}, "HSE06": {"100 T nm": 1.9, "1000 T nm": 48.0}, "r²SCAN with spin–orbit coupling": {"100 T nm": 1.8, "1000 T nm": 47.0}}, "longitudinal_mean": {"r²SCAN": {"100 T nm": 1.2, "1000 T nm": 28.0}, "PBEsol": {"100 T nm": 1.2, "1000 T nm": 27.0}, "LAK": {"100 T nm": 1.2, "1000 T nm": 28.0}, "HSE06": {"100 T nm": 1.1, "1000 T nm": 28.0}, "r²SCAN with spin–orbit coupling": {"100 T nm": 1.0, "1000 T nm": 27.0}}, "in_r²SCAN_at_100_T_nm": {"field along x": {"current along x": 1.2, "current along y": 1.6, "current along z": 2.0}, "field along y": {"current along x": 1.7, "current along y": 1.1, "current along z": 2.5}, "field along z": {"current along x": 2.2, "current along y": 2.0, "current along z": 1.2}}}, "Fermi_surface": {"r²SCAN": {"rho_lambda_1e-16_ohm_m2": {"xx": 14.8, "xz": 1.12, "yy": 15.9, "zx": 1.12, "zz": 16.8, "mean": 15.7}, "mean_speed_1e5_m_s": 4.06, "ballistic_conductance_1e15_S_m2": {"(001)": 0.467, "(100)": 0.498, "(010)": 0.466, "(110)": 0.487, "(101)": 0.457, "(011)": 0.471, "(111)": 0.455}}, "PBEsol": {"rho_lambda_1e-16_ohm_m2": {"xx": 15.2, "xz": 1.46, "yy": 16.0, "zx": 1.46, "zz": 16.4, "mean": 15.8}, "mean_speed_1e5_m_s": 3.65, "ballistic_conductance_1e15_S_m2": {"(001)": 0.472, "(100)": 0.485, "(010)": 0.462, "(110)": 0.48, "(101)": 0.447, "(011)": 0.473, "(111)": 0.448}}, "LAK": {"rho_lambda_1e-16_ohm_m2": {"xx": 14.3, "xz": 0.795, "yy": 15.9, "zx": 0.795, "zz": 17.1, "mean": 15.6}, "mean_speed_1e5_m_s": 4.25, "ballistic_conductance_1e15_S_m2": {"(001)": 0.463, "(100)": 0.51, "(010)": 0.467, "(110)": 0.493, "(101)": 0.468, "(011)": 0.469, "(111)": 0.462}}, "HSE06": {"rho_lambda_1e-16_ohm_m2": {"xx": 14.5, "xz": 0.996, "yy": 15.9, "zx": 0.996, "zz": 17.2, "mean": 15.7}, "mean_speed_1e5_m_s": 5.37, "ballistic_conductance_1e15_S_m2": {"(001)": 0.46, "(100)": 0.505, "(010)": 0.466, "(110)": 0.489, "(101)": 0.461, "(011)": 0.468, "(111)": 0.457}}, "r²SCAN with spin–orbit coupling": {"rho_lambda_1e-16_ohm_m2": {"xx": 15.0, "xz": 1.1, "yy": 16.1, "zx": 1.1, "zz": 17.2, "mean": 16.0}, "mean_speed_1e5_m_s": 3.89, "ballistic_conductance_1e15_S_m2": {"(001)": 0.455, "(100)": 0.489, "(010)": 0.457, "(110)": 0.479, "(101)": 0.449, "(011)": 0.463, "(111)": 0.447}}}, "at_0_K": {"Hall_coefficient_1e-10_m3_C": {"r²SCAN": {"equal_mean_free_paths": {"xx": -1.72, "xz": 1.64, "yy": 1.47, "zx": 1.46, "zz": -1.48, "mean": -0.577}, "equal_relaxation_times": {"xx": -2.43, "xz": 1.95, "yy": 1.92, "zx": 1.88, "zz": -1.93, "mean": -0.811}}}, "largest_change_of_a_component_with_finer_meshes_and_sheets_in_r²SCAN": {"equal_mean_free_paths": {"1e-10_m3_C": 0.003, "percent_of_the_largest_component": 0.2}, "equal_relaxation_times": {"1e-10_m3_C": 0.004, "percent_of_the_largest_component": 0.2}}}, "copper_calculated_likewise": {"Hall_coefficient_at_295_K_1e-10_m3_C": {"with_the_phonons'_scattering": {"r²SCAN": -0.399, "PBEsol": -0.389, "RPBE": -0.477}, "equal_mean_free_paths": {"r²SCAN": -0.357, "PBEsol": -0.358, "LAK": -0.35, "HSE06": -0.375}, "equal_relaxation_times": {"r²SCAN": -0.452, "PBEsol": -0.453, "LAK": -0.444, "HSE06": -0.472}}, "transverse_magnetoresistance_at_100_T_nm_percent": {"r²SCAN": 0.027, "PBEsol": 0.027, "LAK": 0.027, "HSE06": 0.028}}, "structure_in_r²SCAN": {"conventional_cell": {"lengths_A": [5.5575, 7.7547, 8.5165], "angles_deg": [90.0, 98.82, 90.0]}, "primitive_vectors_A": [[2.7787, -3.8774, 0.0], [2.7787, 3.8774, 0.0], [-1.3055, 0.0, 8.4159]], "fractional_sites": [["Pd", 0.8168, 0.1832, 0.0], ["Pd", 0.1832, 0.8168, 0.0], ["Pd", 0.2567, 0.2567, 0.5066], ["Pd", 0.7433, 0.7433, 0.4934], ["Pd", 0.3572, 0.3572, 0.8521], ["Pd", 0.6428, 0.6428, 0.1479], ["Pd", 0.7982, 0.2764, 0.6743], ["Pd", 0.7236, 0.2018, 0.3257], ["Pd", 0.2018, 0.7236, 0.3257], ["Pd", 0.2764, 0.7982, 0.6743], ["As", 0.227, 0.227, 0.2138], ["As", 0.773, 0.773, 0.7862]]}, "notes_on_the_results": {"doubts": ["In HSE06 the program warned of a possible lower state, with a gap or unpaired spins, though true metals can get that warning too. None was searched for.", "In r²SCAN its bands' parts of the mean Hall coefficient for equal paths nearly cancel, so unequal scattering could change even its sign."]}, "run_times": ["r²SCAN relaxation of the crystal, with a search for lower electronic states, in our DFT code (12 atoms): 242 s on 32 vCPUs (AMD EPYC).", "r²SCAN Fermi sheets at 295 K, with their orbits in a magnetic field, in our DFT code (12 atoms): 545 s on 16 vCPUs (Intel Xeon).", "r²SCAN Fermi sheets at 0 K, with their orbits in a magnetic field, in our DFT code, 2 runs (12 atoms): 40 to 193 s each on 16 vCPUs (AMD EPYC, AMD EPYC 9755).", "PBEsol Fermi sheets at 295 K, with their orbits in a magnetic field, in our DFT code, in which at least one calculation stopped for want of memory: 195 s on 16 vCPUs (Intel Xeon).", "PBEsol Fermi sheets at 295 K, with their orbits in a magnetic field, in our DFT code (12 atoms): 86 s on 16 vCPUs (Intel Xeon).", "LAK Fermi sheets at 295 K, with their orbits in a magnetic field, in our DFT code (12 atoms): 287 s on 16 vCPUs (AMD EPYC).", "HSE06 Fermi sheets at 295 K, with their orbits in a magnetic field, in our DFT code (12 atoms): 491 s on 16 vCPUs (Intel Xeon).", "r²SCAN with spin–orbit coupling Fermi sheets at 295 K, with their orbits in a magnetic field, in our DFT code, in which at least one calculation stopped for want of memory: 958 s on 16 vCPUs (Intel Xeon).", "r²SCAN with spin–orbit coupling Fermi sheets at 295 K, with their orbits in a magnetic field, in our DFT code (12 atoms): 147 s on 16 vCPUs (AMD EPYC).", "PBEsol Fermi sheets at 295 K, for the sum over their triangles, in our DFT code, 2 runs (12 atoms): 109 to 313 s each on 16 vCPUs (AMD EPYC, Intel Xeon).", "r²SCAN with spin–orbit coupling Fermi sheets at 295 K, for the sum over their triangles, in our DFT code (12 atoms): 644 s on 16 vCPUs (Intel Xeon)."]}